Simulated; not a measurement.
{"formula": "K4Ba2GeP4", "space_group": "Cc", "property": "relaxed structure and formation energy", "method": {"name": "r²SCAN+rVV10", "program": "dft"}, "notes": ["A learned potential took the relaxation's first steps, and DFT finished it. No distortion of lower symmetry was looked for, except any that an order of spins or orbitals brings, so the crystal may be unstable against one.", "The hull is built from a list of measured and predicted phases of these elements, in the same method. Most of those were relaxed by a learned potential and then loosely by DFT, which in a few left the potential's cell as it was.", "A label such as K1 counts that element's sites, in the structure's order.", "Our list of phases has no other structure of this formula, so none was compared."], "caution": "Some of these results are doubtful; see the notes after them.", "values": {"formation_energy_eV_per_atom": -0.768, "energy_above_hull_meV_per_atom": 0, "cohesive_energy_eV_per_atom": 3.17, "band_gap_eV": 0.74, "gap_is_direct": true, "least_direct_gap_eV": 0.74, "density_g_per_cm3": 3.06, "volume_Å3_per_atom": 30.92, "magnetic_order": "none", "dimensions_of_bonding": 3, "is_polar": true, "nearest_neighbours_Å": {"Ge–P": 2.37, "K–P": 3.18, "Ba–P": 3.23}, "neighbours": {"K1, K3 and K4": "4 P at 3.18 to 3.40 Å [KP₄, with angles of 71 to 146°]", "K2": "6 P at 3.32 to 3.65 Å, 1 Ge at 3.44 Å and 2 K at 3.53 Å", "Ba1": "6 P at 3.23 to 3.80 Å, 1 Ge at 3.47 Å and 3 K (1 at 3.69, 1 at 3.72 and 1 at 3.83 Å) [1 more Ge at 3.82 Å]", "Ba2": "6 P at 3.23 to 3.58 Å and 1 Ge at 3.46 Å [BaP₆ octahedron, uneven bonds, angles 68 to 104°]", "Ge": "4 P (1 at 2.37, 2 at 2.41 and 1 at 2.43 Å) [GeP₄ tetrahedron, angles 106 to 112°]", "P1 and P4": "1 Ge at 2.41 to 2.43 Å, 4 K at 3.21 to 3.47 Å and 3 Ba at 3.23 to 3.41 Å", "P2": "1 Ge at 2.37 Å, 5 K at 3.18 to 3.42 Å and 2 Ba at 3.23 and 3.33 Å", "P3": "1 Ge at 2.41 Å, 4 Ba at 3.32 to 3.80 Å and 5 K at 3.36 to 3.65 Å"}, "shortest_distances_of_other_pairs_Å": {"Ba–Ba": 3.98}, "lowest_mixture_of_other_formulas": [{"formula": "K5GeP3", "space_group": "Pnma", "share_of_atoms": 0.64, "formation_energy_eV_per_atom": -0.503, "structure_is_by_analogy": true}, {"formula": "Ba5P4", "space_group": "Cmce", "share_of_atoms": 0.285, "formation_energy_eV_per_atom": -1.291, "structure_is_from": "the Materials Project"}, {"formula": "Ba2GeP2", "space_group": "P2_1/c", "share_of_atoms": 0.059, "formation_energy_eV_per_atom": -1.07, "structure_is_from": "the Materials Project"}, {"formula": "KGe", "space_group": "P-43n", "share_of_atoms": 0.016, "formation_energy_eV_per_atom": -0.289, "structure_is_from": "the Materials Project"}], "energy_above_that_mixture_meV_per_atom": -11}, "structure": {"cell": {"a": 10.106, "b": 17.364, "c": 7.756, "beta": 91.81}, "sites": [["K", "4a", 0, 0.0701, 0], ["K", "4a", 0.0805, 0.2379, 0.7061], ["K", "4a", 0.0939, 0.4277, 0.5428], ["K", "4a", 0.3005, 0.3551, 0.0198], ["Ba", "4a", 0.0067, 0.2615, 0.2066], ["Ba", "4a", 0.2915, 0.0263, 0.7043], ["Ge", "4a", 0.2986, 0.166, 0.3197], ["P", "4a", 0.0992, 0.0996, 0.4045], ["P", "4a", 0.2933, 0.2958, 0.4156], ["P", "4a", 0.2983, 0.1604, 0.0087], ["P", "4a", 0.491, 0.0985, 0.4309]], "relaxed_in": "r²SCAN+rVV10", "before_relaxation": {"source": "a guess, made by putting other elements into another crystal's structure, and relaxing or resizing it with learned potentials", "space_group": "Cc", "cell": {"a": 10.196, "b": 17.495, "c": 7.764, "beta": 91.95}, "sites": [["K", "4a", 0, 0.0708, 0], ["K", "4a", 0.0797, 0.2374, 0.7132], ["K", "4a", 0.0925, 0.4278, 0.5501], ["K", "4a", 0.2974, 0.3558, 0.0241], ["Ba", "4a", 0.0029, 0.262, 0.2154], ["Ba", "4a", 0.2899, 0.0267, 0.712], ["Ge", "4a", 0.2965, 0.1661, 0.3262], ["P", "4a", 0.0991, 0.0998, 0.4087], ["P", "4a", 0.2905, 0.2953, 0.4212], ["P", "4a", 0.2977, 0.1604, 0.0148], ["P", "4a", 0.4869, 0.0987, 0.4384]]}}, "notes_on_the_results": {"notes": ["Through its 6 P, Ba1 shares a face with 1 Ge, edges with 2 Ba and 1 Ge, and corners with 8 Ba (Ba–P–Ba 126 to 147°) and 1 Ge. Through its 6 P, Ba2 shares faces with 2 Ba and 1 Ge, edges with 2 Ba and 1 Ge, and corners with 4 Ba (Ba–P–Ba 128 to 146°) and 1 Ge. Through its 4 P, Ge shares faces with 2 Ba, edges with 2 Ba, and corners with 2 Ba. That count leaves out K.", "The formation energy is relative to bcc K, bcc Ba, diamond Ge and black P (measured enthalpies usually start from red P or else from white P, which lies higher).", "The relaxed crystal is itself among the listed phases, one built by analogy with a form of K₄Ba₂SnP₄.", "No moments survive from a start with parallel spins.", "The band gap is direct, at Γ.", "At its size, the gap in r²SCAN+rVV10 is typically 20 to 40% too narrow, by our tests, and can be under half the real one."], "on_the_method": {"known_error": "On compounds with a large volume per atom in our tests, it missed measured formation enthalpies by 0.06 eV per atom and volumes by 1.7% on average. Its competing phases and elements may have used any of our builds. Put on one zero, their energies agreed within 0.13 meV per atom in nine of ten, but about one magnetic run in fifty ended in another state."}}, "run_times": {"relaxation_and_ground_state": ["The learned potential PET-MAD, first guess at the structure, which DFT may not use (22 atoms): 20 s on 4 vCPUs (AMD EPYC).", "r²SCAN+rVV10 single point, 2 runs (22 atoms): 22 s (16 k-points, spin-polarised) and 33 s (64 k-points) on 16 vCPUs (Intel Xeon).", "r²SCAN+rVV10 relaxation (22 atoms, 36 k-points, 5 steps): 21 s on 16 vCPUs (Intel Xeon).", "r²SCAN+rVV10 single point with band energies, 2 runs (22 atoms, 36 k-points): 28 s (bands at 5 k-points) and 48 s (bands at 71 k-points) on 16 vCPUs (Intel Xeon).", "Together these used 42 vCPU-minutes."]}}